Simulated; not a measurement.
{"formula": "GaAsO4", "space_group": "P3_121", "property": "relaxed structure and ground state", "method": {"name": "BEEF-vdW", "program": "VASP 6.6.1", "in_general": "The crystal is relaxed with density functional theory in VASP, a plane-wave PAW code, using BEEF-vdW, a nonlocal van der Waals functional that was trained on molecules, solids and surfaces, with spin. DFT starts from a learned potential's guess (PET-MAD or PET-OMat) where that lies near the starting structure, and from the starting structure too where the guess goes far. A few collinear magnetic orders are tried wherever a moment survives, and the relaxation keeps the starting symmetry unless such an order lowers it. All this is at 0 K, for perfectly ordered crystals, without zero-point energy, spin–orbit coupling or a Hubbard U. VASP gives the energies, forces and stresses, and our own optimiser moves the atoms and the cell, with the stress corrected for the finite cutoff."}, "values": {"volume_Å3_per_atom": 14.71, "density_g_per_cm3": 3.92, "formation_energy_eV_per_atom": -1.474, "band_gap_eV": 3.28, "least_direct_gap_eV": 3.35, "magnetic_order": "none"}, "structure": {"cell": {"a": 5.118, "c": 11.673}, "sites": [["Ga", "3a", 0.4561, 0, "1/3"], ["As", "3b", 0.4555, 0, "5/6"], ["O", "6c", 0.0865, 0.6894, 0.2817], ["O", "6c", 0.1122, 0.7112, 0.7936]], "relaxed_in": "BEEF-vdW", "starting_structure": "a measured one from the Crystallography Open Database", "before_relaxation": {"space_group": "P3_121", "cell": {"a": 4.993, "c": 11.366}, "sites": [["Ga", "3a", 0.4504, 0, "1/3"], ["As", "3b", 0.4499, 0, "5/6"], ["O", "6c", 0.091, 0.6915, 0.2859], ["O", "6c", 0.0955, 0.6965, 0.7912]]}}, "measured": ["Measured at 293 K: a = 4.993 Å and c = 11.366 Å (Revue de Chimie Minerale 20, 338, 1983; COD 1518033). The relaxed volume is 7.9% larger. In the measured cell, the relaxed fractional coordinates put every atom within 0.09 Å of its measured place."], "notes_on_the_results": {"notes": ["Relaxed GaAsO₄: space group P3_121, 18 atoms in the primitive cell, 14.71 Å³ per atom, 3.92 g/cm³", "Neighbours: Ga has 4 O (2 at 1.86 and 2 at 1.87 Å) [GaO₄ tetrahedron, angles 105 to 114°]. As has 4 O at 1.70 Å [AsO₄ tetrahedron, angles 106 to 113°]. O1 has 1 As at 1.70 Å and 1 Ga at 1.86 Å (As–O–Ga 131°). O2 has 1 As at 1.70 Å and 1 Ga at 1.87 Å (As–O–Ga 130°).", "Formation energy: −1.474 eV per atom, from α-Ga (space group Cmce), grey As (space group R-3m) and O₂ molecules.", "Magnetism: no moments survive from a start with parallel spins.", "Band gap (BEEF-vdW): 3.28 eV, indirect, from K to Γ. The least direct gap is 3.35 eV, at Γ."]}, "run_times": {"this_calculation": ["VASP, BEEF-vdW single point, 2 runs (18 atoms): 40 s (36 k-points, spin-polarised, light settings) and 55 s (72 k-points) on 32 vCPUs.", "The learned potential PET-OMat, finite-difference Hessian to precondition DFT's relaxation (18 atoms): 11 s on 4 vCPUs (Intel Xeon).", "VASP, BEEF-vdW relaxation (18 atoms, 36 k-points, 4 steps): 1.9 min on 32 vCPUs (AMD EPYC).", "VASP, BEEF-vdW single point with band energies (18 atoms, 50 k-points, bands at 63 k-points): 86 s on 32 vCPUs (Intel Xeon).", "Together these used 2.6 vCPU-hours."]}}